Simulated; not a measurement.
{"formula": "MgZr2Mo", "space_group": "P4/mmm", "property": "relaxed structure and formation energy", "method": {"name": "r²SCAN", "program": "dft", "known_error": "On alloys and other crystals with few anions or none in our tests, it missed measured formation enthalpies by 0.05 eV per atom and volumes by 1.5% on average. Its competing phases and elements may have used any of our builds. Put on one zero, their energies agreed within 0.13 meV per atom in nine of ten, but about one magnetic run in fifty ended in another state."}, "notes": ["A learned potential took the relaxation's first steps, and DFT finished it. No distortion of lower symmetry was looked for, except any that an order of spins or orbitals brings, so the crystal may be unstable against one.", "The hull is built from a list of measured and predicted phases of these elements, in the same method. Most of those were relaxed by a learned potential and then loosely by DFT, which in a few left the potential's cell as it was.", "In our tests the cohesive energies of 22 transition metals missed by 0.4 eV per atom on average, and a compound carries its elements' errors in proportion.", "The states at the Fermi level are averaged over about 0.1 eV.", "The formation energy is relative to hcp Mg, ω-Zr (lower in r²SCAN than its usual form) and bcc Mo.", "Our list of phases has no other structure of this formula, so none was compared."], "values": {"formation_energy_eV_per_atom": -0.009, "energy_above_hull_meV_per_atom": 51, "cohesive_energy_eV_per_atom": 4.69, "band_gap_eV": 0.0, "states_at_fermi_level_per_eV_per_atom": 0.89, "unenhanced_sommerfeld_coefficient_mJ_per_K2_per_mol_of_atoms": 2.09, "density_g_per_cm3": 6.08, "volume_Å3_per_atom": 20.65, "magnetic_order": "none", "dimensions_of_bonding": 3, "is_polar": false, "nearest_neighbours_Å": {"Zr–Mo": 2.87, "Mg–Zr": 3.13}, "neighbours": {"Mg": "8 Zr at 3.13 Å, 4 Mg at 3.43 Å and 2 Mo at 3.50 Å", "Zr": "4 Mo at 2.87 Å, 5 Zr (1 at 3.05 and 4 at 3.43 Å) and 4 Mg at 3.13 Å", "Mo": "8 Zr at 2.87 Å, 4 Mo at 3.43 Å and 2 Mg at 3.50 Å"}, "lowest_mixture_of_other_formulas": [{"formula": "MgZr", "space_group": "P4/nmm", "share_of_atoms": 0.5, "formation_energy_eV_per_atom": -0.023, "structure_is_from": "OQMD"}, {"formula": "ZrMo2", "space_group": "Fd-3m", "share_of_atoms": 0.375, "formation_energy_eV_per_atom": -0.13, "structure_is_from": "the Materials Project"}, {"formula": "Zr", "share_of_atoms": 0.125}], "energy_above_that_mixture_meV_per_atom": 51}, "structure": {"cell": {"a": 3.434, "c": 7.004}, "sites": [["Mg", "1a", 0, 0, 0], ["Zr", "2h", 0.5, 0.5, 0.2819], ["Mo", "1b", 0, 0, 0.5]], "relaxed_in": "r²SCAN", "before_relaxation": {"source": "a calculated one from the Alexandria database", "space_group": "P4/mmm", "cell": {"a": 3.449, "c": 6.954}, "sites": [["Mg", "1a", 0, 0, 0], ["Zr", "2h", 0.5, 0.5, 0.2797], ["Mo", "1b", 0, 0, 0.5]]}}, "notes_on_the_results": {"notes": ["No lower state came from starting with parallel or opposed spins."]}, "run_times": {"relaxation_and_ground_state": ["The learned potential PET-MAD, first guess at the structure, which DFT may not use (4 atoms): 13 s on 4 vCPUs (AMD EPYC).", "r²SCAN single point, 15 runs: from 5 s (4 atoms, 384 k-points, light settings) to 20 s (8 atoms, 200 k-points, spin-polarised, light settings) on 4 vCPUs (Intel Xeon), summing to 2.8 min.", "r²SCAN relaxation (4 atoms, 432 k-points, 6 steps): 11 s on 4 vCPUs (Intel Xeon).", "r²SCAN relaxation (4 atoms, 2,560 k-points, 6 steps): 19 s on 16 vCPUs (Intel Xeon).", "r²SCAN single point with band energies (4 atoms, 512 k-points, bands at 234 k-points): 10 s on 4 vCPUs (Intel Xeon).", "Together these used 19 vCPU-minutes."]}}